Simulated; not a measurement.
{"formula": "Zn3V4(PO4)6", "space_group": "P-1", "property": "relaxed structure and formation energy", "method": {"name": "r²SCAN+U (U = 1 eV on V)", "program": "dft", "known_error": "On oxides and halides with a U in our tests, it missed measured formation enthalpies by 0.03 eV per atom and volumes by 1% on average. Its competing phases and elements may have used any of our builds. Put on one zero, their energies agreed within 0.13 meV per atom in nine of ten, but about one magnetic run in fifty ended in another state."}, "notes": ["A learned potential took the relaxation's first steps, and DFT finished it. No distortion of lower symmetry was looked for, except any that an order of spins or orbitals brings, so the crystal may be unstable against one.", "The hull is built from a list of measured and predicted phases of these elements, in the same method. Most of those were relaxed by a learned potential and then loosely by DFT, which in a few left the potential's cell as it was.", "The energies of the metals with a U, and of O₂, F₂ and Cl₂, each have a shift that is fitted to measured formation enthalpies.", "A label such as Zn1 counts that element's sites, in the structure's order.", "The formation energy is relative to hcp Zn, V's fitted energy, black P (measured enthalpies usually start from red P or else from white P, which lies higher) and O₂'s fitted energy.", "Our list of phases has no other structure of this formula, so none was compared.", "Its gap is called direct or indirect in the zone of the magnetic cell, which is twice as large as the crystal's primitive cell and folds its bands.", "In our tests on oxides, the gap in r²SCAN with a U missed measured ones by 0.5 eV on average, and was about as often too wide as too narrow.", "r²SCAN+U can choose the wrong magnetic order, or give one to a crystal that really has none."], "caution": "Some of these results are doubtful; see the notes after them.", "values": {"formation_energy_eV_per_atom": -2.455, "energy_above_hull_meV_per_atom": 0, "band_gap_eV": 1.7, "gap_is_direct": true, "least_direct_gap_eV": 1.7, "density_g_per_cm3": 3.95, "volume_Å3_per_atom": 11.01, "magnetic_order": "antiferromagnetic", "kind_of_order_is_decided_in_this_method": true, "net_moment_μB_per_formula_unit": 0.0, "dimensions_of_bonding": 3, "is_polar": false, "nearest_neighbours_Å": {"P–O": 1.49, "V–O": 1.9, "Zn–O": 1.95}, "neighbours": {"Zn1": "6 O (2 at 1.97, 2 at 2.24 and 2 at 2.26 Å, the nearest two 180° apart) [ZnO₆ octahedron, uneven bonds, angles 84 to 96°]", "Zn2": "5 O at 1.95 to 2.11 Å [distorted ZnO₅ trigonal bipyramid]", "V1 and V2": "6 O at 1.90 to 2.09 Å [VO₆ octahedron, angles 78 to 104°]", "P1, P2 and P3": "4 O at 1.49 to 1.57 Å", "O1, O4, O6, O10 and O12": "1 P at 1.54 to 1.57 Å, 1 V at 2.00 to 2.09 Å and 1 Zn at 2.02 to 2.24 Å", "O2 and O9": "1 P at 1.56 Å and 2 V at 2.04 to 2.07 Å", "O3": "1 P at 1.49 Å and 1 Zn at 1.97 Å (P–O–Zn 158°)", "O5, O7 and O11": "1 P at 1.50 to 1.52 Å and 1 V at 1.90 to 1.94 Å (P–O–V 141 to 156°)", "O8": "1 P at 1.55 Å and 2 Zn at 1.95 and 2.26 Å"}, "shortest_distances_of_other_pairs_Å": {"V–V": 3.04, "Zn–V": 3.13, "Zn–Zn": 3.6}, "lowest_mixture_of_other_formulas": [{"formula": "VPO4", "space_group": "Cmcm", "share_of_atoms": 0.649, "formation_energy_eV_per_atom": -2.574, "structure_is_from": "the Materials Project"}, {"formula": "Zn3(PO4)2", "space_group": "C2/c", "share_of_atoms": 0.351, "formation_energy_eV_per_atom": -2.224, "structure_is_from": "the Materials Project"}], "energy_above_that_mixture_meV_per_atom": -4}, "measured": ["Measured at an unlisted temperature: a = 6.349 Å, b = 7.869 Å, c = 9.324 Å, α = 105.32°, β = 108.66° and γ = 101.23° (Boudin et al., Journal of Solid State Chemistry, 1995; COD 1001646). The relaxed volume is 0.5% larger. In the measured cell, the relaxed fractional coordinates put every atom within 0.06 Å of its measured place.", "Measured: volume 10.95 Å³/atom (diffraction)."], "structure": {"cell": {"a": 6.366, "b": 7.861, "c": 9.366, "alpha": 105.64, "beta": 108.58, "gamma": 101.09}, "sites": [["Zn", "1a", 0, 0, 0], ["Zn", "2i", 0.2831, 0.8129, 0.293], ["V", "2i", 0.0444, 0.7148, 0.5223], ["V", "2i", 0.3894, 0.4618, 0.1143], ["P", "2i", 0.0867, 0.5917, 0.8337], ["P", "2i", 0.2277, 0.1437, 0.7683], ["P", "2i", 0.3964, 0.2305, 0.3676], ["O", "2i", 0.0164, 0.1795, 0.6571], ["O", "2i", 0.0628, 0.5416, 0.6548], ["O", "2i", 0.1035, 0.7885, 0.9129], ["O", "2i", 0.1238, 0.5407, 0.1626], ["O", "2i", 0.2151, 0.9428, 0.708], ["O", "2i", 0.2286, 0.201, 0.9409], ["O", "2i", 0.2454, 0.2789, 0.4602], ["O", "2i", 0.2754, 0.0343, 0.2374], ["O", "2i", 0.3075, 0.5427, 0.9197], ["O", "2i", 0.3688, 0.762, 0.5059], ["O", "2i", 0.449, 0.3642, 0.2833], ["O", "2i", 0.4558, 0.2645, 0.7705]], "relaxed_in": "r²SCAN+U (U = 1 eV on V)", "before_relaxation": {"source": "a measured one from the Crystallography Open Database", "space_group": "P-1", "cell": {"a": 6.349, "b": 7.869, "c": 9.324, "alpha": 105.32, "beta": 108.66, "gamma": 101.23}, "sites": [["Zn", "1a", 0, 0, 0], ["Zn", "2i", 0.2855, 0.8146, 0.2906], ["V", "2i", 0.0452, 0.7154, 0.5219], ["V", "2i", 0.389, 0.461, 0.1158], ["P", "2i", 0.0872, 0.5905, 0.8337], ["P", "2i", 0.2262, 0.1423, 0.7688], ["P", "2i", 0.3954, 0.2312, 0.3683], ["O", "2i", 0.0159, 0.1811, 0.6579], ["O", "2i", 0.0624, 0.5434, 0.6545], ["O", "2i", 0.1052, 0.7873, 0.9143], ["O", "2i", 0.1238, 0.5404, 0.1624], ["O", "2i", 0.2132, 0.9425, 0.7076], ["O", "2i", 0.2257, 0.1962, 0.9417], ["O", "2i", 0.2464, 0.2786, 0.4623], ["O", "2i", 0.2707, 0.0371, 0.2336], ["O", "2i", 0.3091, 0.5419, 0.918], ["O", "2i", 0.3703, 0.768, 0.5076], ["O", "2i", 0.4514, 0.3686, 0.2877], ["O", "2i", 0.4561, 0.2628, 0.7728]]}}, "notes_on_the_results": {"notes": ["Through its 6 O, Zn1 shares corners with 2 Zn (Zn–O–Zn 118°), 2 V and 6 P. Through its 5 O, Zn2 shares edges with 2 V, and corners with 1 Zn (Zn–O–Zn 118°) and 5 P. Through its 6 O, V1 shares edges with 1 Zn and 1 V, and corners with 6 P. Through its 6 O, V2 shares edges with 1 Zn and 1 V, and corners with 1 Zn and 6 P. Through its 4 O, P1 shares corners with 2 Zn and 5 V. Through its 4 O, P2 shares corners with 3 Zn and 4 V. Through its 4 O, P3 shares corners with 3 Zn and 3 V.", "The relaxed crystal is itself among the listed phases, one from the Materials Project, and the Materials Project or the COD lists a sample in its space group.", "Occupations of the d shells' natural orbitals, out of 1 for each spin, with U = 1 eV on V: V1, majority 0.99 × 2, 0.24, 0.19, 0.15 and minority 0.20, 0.18, 0.10, 0.06 × 2; V2, majority 0.99 × 2, 0.25, 0.20, 0.15 and minority 0.20, 0.18, 0.11, 0.07, 0.06.", "The electrons with a U may settle in several states, and this is the lowest that a search found in this cell."]}, "run_times": {"relaxation_and_ground_state": ["The learned potential PET-OMat, first guess at the structure, which DFT may not use (37 atoms): 15 s on 4 vCPUs (Intel Xeon).", "r²SCAN+U single point, 48 runs: from 14 s (37 atoms, 36 k-points, light settings) to 1.9 min (37 atoms, 96 k-points, spin-polarised) on 16 vCPUs, summing to 23 min.", "r²SCAN+U search for the lowest filling of the orbitals (37 atoms, 8 k-points, spin-polarised, light settings): 8.2 min on 4 vCPUs (AMD EPYC).", "r²SCAN+U search for the lowest filling of the orbitals (74 atoms, 4 k-points, spin-polarised, light settings): 39 s on 16 vCPUs (AMD EPYC).", "r²SCAN+U relaxation, 3 runs (spin-polarised): from 47 s (37 atoms, 36 k-points, 6 steps) to 91 s (37 atoms, 36 k-points, 7 steps) on 16 vCPUs, summing to 3.7 min.", "r²SCAN+U single point with band energies, 2 runs (74 atoms, 48 k-points, spin-polarised): 2.0 min (bands at 61 k-points) and 2.7 min (bands at 60 k-points) on 16 vCPUs (AMD EPYC).", "Together these used 9.2 vCPU-hours."]}}